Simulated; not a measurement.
{"subject": "Diffusion of one Al adatom on Al(111) under 1.5% of biaxial tension", "series": ["Adatoms on Al(111) under 1.5% of biaxial tension, in which the adatom changes", "Al adatoms on Al(111), under strain, in which the biaxial strain changes"], "substrate": "The cell has Al₆₄ and one adatom, in 11.45 × 11.45 Å at 60°, and is 22.4 Å high. It was cut from the fcc crystal (a = 3.990 Å in r²SCAN+rVV10), with close-packed rows along x, and its lowest 32 atoms are held. The clean slab was relaxed in each semilocal method, also from one random shake, which found nothing lower by over 0.02 eV. No other reconstruction was tried, whatever the real face does.", "method": {"r²SCAN+rVV10": "Plane-wave PAW in the DFT code, with a cutoff of 450 eV (the middle of a smooth one), 3 × 3 k-points centred on Γ, Gaussian smearing of 0.15 eV extrapolated to zero, and a dipole correction. Sites and saddles were run without spin, unless a test of each found a lower magnetic state. Each site and saddle is converged to 0.03 eV/Å on DFT's own forces, and each saddle's DFT curvature along its path is negative or nearly zero, unless a doubt says otherwise. Forces had an SCF tolerance of 1e-6 eV an atom, which is looser than the default. Each energy had the default, and the program's search for lower electronic states.", "PBEsol": "Converged in the same way at its own lattice constant (+0.6%), with a cutoff of 420 eV. Its points began at r²SCAN+rVV10's, and it had no search of its own for other sites or paths.", "RPBE": "Converged in the same way at its own lattice constant (+1.9%), with a cutoff of 420 eV. Its points began at r²SCAN+rVV10's, and it had no search of its own for other sites or paths.", "search": "The learned potential PET-MAD-S v1.6.0, corrected to this case's 11 r²SCAN+rVV10 points, proposed the structures. From 6 unlike places it found 2 sites and traced 2 paths between sites, and 4 exchanges with one surface atom, of which DFT followed the lowest if it came within about 0.6 eV of the hops. Every energy here is DFT's, but which sites a saddle joins, and the stability of each point in other directions, rest on that corrected potential.", "left_out": "The energies have no zero-point or thermal part, and no spin–orbit coupling. The cell is neutral, and the surface has no defects but those named."}, "known_errors": ["No measurement on a strained, capped, alloyed or partly covered metal was compared. Against 87 measured barriers on flat faces, mostly of metals, r²SCAN+rVV10's median error is 26% (0.08 eV), more often too high than too low, which misses our mark of 20%. Between cases that share an adatom or a substrate and differ by over 0.1 eV, it has the right order in 169 of 186 pairs, with a mean error of 47% of the mean difference. The measurements have errors too, and those of different laboratories sometimes differ severalfold. On the 67 that all three have, the median errors are 25% in r²SCAN+rVV10, 26% in PBEsol and 19% in RPBE.", "Against 26 measured adsorption energies of metal atoms, nearly all on metals, r²SCAN+rVV10's median error is 26% (0.53 eV; always guessing the measured median gives 15%), and it binds too strongly in 21. That misses our mark of 10%.", "A harder search from other starts, begun on another potential, was made for 24 random cases of this sort. It changed none of 31 barriers by over 0.03 eV, and 2 more had a value in only one of the searches. Rearranged structures are only met by chance, and it met one over 0.1 eV below the usual search's lowest in 1 of those cases. In one its lowest site was 1.6 eV (20%) higher.", "In 15 random cases on flat metals, two more layers with a finer k-mesh and more vacuum changed barriers by a mean of 0.01 eV (2% of their mean size) and at most 0.03 eV, and adsorption energies by a mean of 0.04 eV (1% or less of their mean size) and at most 0.14 eV. In 1 case the larger cell gave no barrier. In one more the two cells' lowest sites were unlike structures, 2.8 eV apart.", "In 11 random cases on flat metals, a wider cell changed barriers by a mean of 0.01 eV (3% of their mean size) and at most 0.07 eV, and adsorption energies by a mean of 0.04 eV (1% of their mean size) and at most 0.11 eV. In one more the two cells' lowest sites were unlike structures, 1.1 eV apart."], "meanings": "An adsorption energy is from the clean slab and the free atom, and is negative where the atom binds. A barrier for hopping is the highest saddle on the lowest route that was found from the adatom's lowest site to a copy of it, less that site's energy. A structure counts as rearranged, and not as a site, if an atom of the slab has left its place, or if the adatom lies over 2 Å below where it would touch the slab from above (by covalent radii).", "energies_eV": {"barrier for hopping, in the easiest direction": {"r²SCAN+rVV10": 0.055, "PBEsol": 0.039, "RPBE": 0.041}, "adsorption energy": {"r²SCAN+rVV10": -2.931, "PBEsol": -3.027, "RPBE": -2.539}}, "agreement_between_methods": ["The barrier for hopping spans 0.016 eV among these 3 methods, or 36% of their mean size.", "The adsorption energy spans 0.488 eV among these 3 methods, or 17% of their mean size.", "They agree on the sign of each energy that more than one of them gives."], "rates_per_second": {"about": "At 25, 100, 250 and 400 °C, for crossing one copy of that saddle from the site that its barrier counts from, by transition-state theory with no tunnelling or recrossing. Every method takes r²SCAN+rVV10's prefactors, which treat the adatom alone, on a held slab, as a quantum harmonic oscillator. The prefactors haven't been checked against measurements, and an error of 0.1 eV in a barrier changes a rate 49-fold at 25 °C and 5.6-fold at 400 °C.", "hopping, in the easiest direction": {"prefactor": "3.8e12, 3.8e12, 3.7e12, 3.7e12 (from vibrations of 4.3, 4.3 and 6.8 THz at the site, and 5.0 and 6.8 THz across the saddle)", "note": "The barrier is under 3 kT from 25 °C in r²SCAN+rVV10, PBEsol and RPBE. The motion is then no longer by separate hops, and the rate is only a scale.", "r²SCAN+rVV10": "4.4e11, 6.8e11, 1.1e12, 1.4e12", "PBEsol": "8.3e11, 1.1e12, 1.6e12, 1.9e12", "RPBE": "7.6e11, 1.0e12, 1.5e12, 1.8e12", "fastest_over_slowest": "1.9, 1.6, 1.4, 1.3"}}, "routes_in_r²SCAN+rVV10": {"barrier for hopping, in the easiest direction": "Routes of this height span the whole plane. On the corrected potential one of them has 2 moves, of 1.6 and 1.6 Å, and advances by (2.9, 0.0) Å."}, "sites_and_saddles_in_r²SCAN+rVV10": {"lowest site": {"place": "an hcp hollow (above an atom of the second layer)", "nearest_neighbours_A": "3 Al at 2.64", "height_over_the_clean_slab's_outermost_atom_A": 1.96, "most_displaced_atom_of_the_slab": "Al, by 0.11 Å", "adatom's_Bader_charge_e": 0.16, "adatom's_Hirshfeld_moment_muB": 0.0, "change_in_the_work_function_eV": 0.09, "atoms_around_the_adatom_A": "Al 0.00 0.00 0.00; Al -1.53 0.88 -1.96; Al 1.53 0.88 -1.96; Al 0.00 -1.77 -1.96; Al 0.00 3.34 -1.95; Al 2.89 -1.67 -1.95; Al -2.90 -1.68 -1.95"}, "saddle of the hop": {"energy_over_the_lowest_site_eV": 0.055, "place": "0.3 Å from an fcc hollow (above no atom of the second layer)", "nearest_neighbours_A": "2 Al at 2.61, 1 Al at 2.75", "height_over_the_clean_slab's_outermost_atom_A": 1.99, "most_displaced_atom_of_the_slab": "Al, by 0.15 Å", "adatom's_Bader_charge_e": 0.14, "adatom's_Hirshfeld_moment_muB": 0.0, "change_in_the_work_function_eV": 0.11, "adatom's_rough_share_of_the_motion_along_the_path": 0.7, "atoms_around_the_adatom_A": "Al 0.00 0.00 0.00; Al 1.58 -0.50 -2.02; Al -1.58 -0.50 -2.02; Al 0.00 1.98 -1.91; Al 0.00 -2.89 -1.94; Al -2.89 2.02 -2.00; Al 2.89 2.02 -2.00"}, "other site 1": {"energy_over_the_lowest_site_eV": 0.047, "place": "an fcc hollow (above no atom of the second layer)", "nearest_neighbours_A": "3 Al at 2.65", "height_over_the_clean_slab's_outermost_atom_A": 2.02, "most_displaced_atom_of_the_slab": "Al, by 0.09 Å", "adatom's_Bader_charge_e": 0.13, "adatom's_Hirshfeld_moment_muB": 0.0, "change_in_the_work_function_eV": 0.12, "atoms_around_the_adatom_A": "Al 0.00 0.00 0.00; Al -1.50 -0.87 -2.01; Al 0.00 1.74 -2.00; Al 1.51 -0.87 -2.00; Al 0.00 -3.31 -2.01; Al 2.87 1.66 -2.01; Al -2.87 1.66 -2.01"}}, "clean_surface": {"work_function_eV": {"r²SCAN+rVV10": 4.07, "PBEsol": 4.03, "RPBE": 3.89}}, "free_atom": {"moment_muB": {"r²SCAN+rVV10": 1.0, "PBEsol": 1.0, "RPBE": 1.0}}, "run_times": ["r²SCAN+rVV10 relaxation of a bulk metal in the DFT code (1 atoms): 7 s on 8 vCPUs (AMD EPYC).", "r²SCAN+rVV10 relaxation of a clean slab (64 atoms): 76 s on 16 vCPUs (AMD EPYC).", "search for sites and paths on the learned potential PET-MAD-S v1.6.0 (65 atoms): 239 s on 8 vCPUs (AMD EPYC).", "r²SCAN+rVV10 single points that steer the search in the DFT code, 3 runs (65 atoms): 20 to 73 s each on 16 vCPUs (AMD EPYC, AMD EPYC 9755, Intel Xeon).", "search for sites and paths on the learned potential PET-MAD-S v1.6.0, corrected to the DFT points so far, 3 runs (65 atoms): 177 to 413 s each on 8 vCPUs (AMD EPYC).", "r²SCAN+rVV10 points that settle a minimum, and its search for lower states, in the DFT code, 2 runs (65 atoms): 127 to 156 s each on 16 vCPUs (AMD EPYC, Intel Xeon).", "r²SCAN+rVV10 points that settle a saddle, and its search for lower states, in the DFT code (65 atoms): 199 s on 16 vCPUs (Intel Xeon).", "r²SCAN+rVV10 single point of a clean slab, with the search for lower states, in the DFT code (64 atoms): 352 s on 16 vCPUs (Intel Xeon).", "r²SCAN+rVV10 states of a free atom in the DFT code (1 atoms): 222 s on 8 vCPUs (AMD EPYC).", "r²SCAN+rVV10 single points for the adatom's vibrations in the DFT code, 2 runs (65 atoms): 89 to 210 s each on 16 vCPUs (AMD EPYC, Intel Xeon).", "PBEsol relaxation of a bulk metal in the DFT code (1 atoms): 5 s on 8 vCPUs (AMD EPYC).", "PBEsol relaxation of a clean slab, 2 runs (64 atoms): 25 to 54 s each on 16 vCPUs (AMD EPYC, Intel Xeon).", "PBEsol single point of a clean slab, with the search for lower states, in the DFT code (64 atoms): 54 s on 16 vCPUs (AMD EPYC).", "PBEsol states of a free atom in the DFT code (1 atoms): 65 s on 8 vCPUs (AMD EPYC).", "PBEsol points that settle a minimum, and its search for lower states, in the DFT code, 2 runs (65 atoms): 59 to 85 s each on 16 vCPUs (AMD EPYC, Intel Xeon).", "PBEsol points that settle a saddle, and its search for lower states, in the DFT code (65 atoms): 132 s on 16 vCPUs (Intel Xeon).", "RPBE relaxation of a bulk metal in the DFT code (1 atoms): 6 s on 8 vCPUs (AMD EPYC).", "RPBE relaxation of a clean slab, 2 runs (64 atoms): 21 to 111 s each on 16 vCPUs (Intel Xeon).", "RPBE single point of a clean slab, with the search for lower states, in the DFT code (64 atoms): 103 s on 16 vCPUs (Intel Xeon).", "RPBE states of a free atom in the DFT code (1 atoms): 41 s on 8 vCPUs (AMD EPYC).", "RPBE points that settle a minimum, and its search for lower states, in the DFT code, 2 runs (65 atoms): 85 to 110 s each on 16 vCPUs (Intel Xeon).", "RPBE points that settle a saddle, and its search for lower states, in the DFT code (65 atoms): 132 s on 16 vCPUs (AMD EPYC)."]}